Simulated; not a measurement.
{"formula": "CsLiZnS2", "space_group": "I-4m2", "property": "band gap under pressure", "method": {"name": "r²SCAN, from cells of slightly less and more volume with the shape and atoms relaxed, at 0 K", "program": "dft", "known_error": "In our tests of r²SCAN on nine mostly stiff crystals without moments, the gap's dE/d ln V was on average 1.0 eV from the measured one and its dE/dP 7 meV per GPa, though a soft crystal's error per GPa can be many times that."}, "notes": ["The remaining notes are on the crystal's structure and ground state.", "The gap in r²SCAN is typically 20 to 30% too narrow, by our tests."], "structure": {"cell": {"a": 4.045, "c": 14.157}, "sites": [["Cs", "2a", 0, 0, 0], ["Li", "2c", 0, 0.5, 0.25], ["Zn", "2d", 0, 0.5, 0.75], ["S", "4e", 0, 0, 0.3414]], "relaxed_in": "r²SCAN", "starting_structure": "a calculated one from the Materials Project"}, "values": {"gap_slope_with_pressure_meV_per_GPa": 115, "gap_slope_with_log_volume_eV": -3.79, "least_direct_gap_slope_with_log_volume_eV": -3.79, "hydrostatic_bulk_modulus_GPa": 33.1}, "ground_state": {"method": "r²SCAN", "program": "dft", "energy_above_hull_meV_per_atom": 0, "band_gap_eV": 3.18, "magnetic_order": "none"}, "notes_on_the_results": {"notes": ["With 2% less and more volume (steps of 0.02 in ln V), and the shape and atoms relaxed, the pressure changes by +0.69 and −0.63 GPa, which is a bulk modulus of 33.1 GPa. Each 1% of volume changes a by 0.28% and c by 0.43%.", "The r²SCAN gap changes by +76 meV when squeezed and by −76 meV when stretched, so dE/d ln V is −3.79 eV and dE/dP is 114.6 meV per GPa.", "The gap stays direct, so the least direct gap has nearly the same slope."]}, "run_times": {"this_property": ["r²SCAN relaxation in a fixed cell, 5 runs (5 atoms, 400 k-points): from 7 s (1 step) to 16 s (3 steps) on 4 vCPUs (Intel Xeon), summing to 58 s.", "r²SCAN single point with band energies, 3 runs (5 atoms, 72 k-points, bands at 39 k-points): 5 to 8 s each on 4 vCPUs (Intel Xeon), summing to 21 s.", "Together these used 5.3 vCPU-minutes."]}}